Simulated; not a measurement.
{"formula": "Ba2HCl3", "space_group": "Ibam", "property": "Bader charges", "method": {"name": "r²SCAN+rVV10, with Bader's analysis of the density", "program": "our DFT code", "known_error": "In our tests on over 100 crystals, our DFT code's and VASP's mean charges of an element differed by 0.01 e in the median, and by about 0.3 e at most, in perchlorates, where our DFT code's match a calculation with all the electrons."}, "notes": ["A Bader charge is not an oxidation state: in a salt it's usually smaller, and in an alloy it also counts how the atoms share the space.", "Our own script averages the atoms' charges, and gives any maximum of the density on a bond between two like atoms of a non-metal or metalloid to those atoms.", "The remaining notes are on the crystal's structure and ground state.", "The gap of a halide in r²SCAN+rVV10 is typically 25 to 35% too narrow, by our tests."], "values": {"mean_charges_e": {"Ba": 1.57, "H": -0.71, "Cl": -0.81}, "mean_basin_volumes_Å3": {"Ba": 26.6, "H": 13.9, "Cl": 31.3}}, "structure": {"cell": {"a": 6.624, "b": 15.077, "c": 6.449}, "sites": [["Ba", "8j", 0.2166, 0.1138, 0], ["H", "4a", 0, 0, 0.25], ["Cl", "4b", 0.5, 0, 0.25], ["Cl", "8j", 0.2354, 0.8205, 0]], "relaxed_in": "r²SCAN+rVV10", "starting_structure": "a calculated one from the Alexandria database"}, "ground_state": {"method": "r²SCAN+rVV10", "program": "our DFT code", "energy_above_hull_meV_per_atom": 58, "magnetic_order": "none"}, "run_times": {"this_property": ["Our DFT code, r²SCAN+rVV10 single point with Bader charges (12 atoms, 120 k-points): 48 s on 4 vCPUs (Intel Xeon)."]}}